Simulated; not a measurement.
{"title": "Cl* + H* → HCl(g), at neighbouring atoms of two dimers in one row (Si–Cl and Si–H) on otherwise H-covered Si(001)-2×1, with one As atom in the nearest like top site that isn't bonded to the site", "sort": "recombinative desorption", "process": "epitaxy on Si from the vapour, or its doping, pretreatment or contamination", "equation": "Cl* + H* → HCl(g)", "surface": "H-covered Si(001)-2×1, with one As atom in the nearest like top site that isn't bonded to the site: rows of dimers, eight to a cell. Each dangling bond bears H, except on As and at the reacting site. The site is neighbouring atoms of two dimers in one row (Si and Si), of which the first bears Cl and the second H. In the equation, * marks a group on the surface.", "series": [{"series": "recombinative desorption, as a guest atom changes (reaction: Cl* + H* → HCl(g); crystal: Si; face: (001)-2×1; cover of the other sites: H; at neighbouring atoms of two dimers in one row (Si–Cl and Si–H))", "what_changes": "a guest atom", "here": "with one As atom in the nearest like top site that isn't bonded to the site"}, {"series": "recombinative desorption, as the reaction changes (crystal: Si; face: (001)-2×1; cover of the other sites: H; site: neighbouring atoms of two dimers in one row; a guest atom: with one As atom in the nearest like top site that isn't bonded to the site)", "what_changes": "the reaction", "here": "Cl* + H* → HCl(g), at neighbouring atoms of two dimers in one row (Si–Cl and Si–H)"}, {"series": "recombinative desorption, as the site changes (reaction: Cl* + H* → HCl(g); crystal: Si; face: (001)-2×1; cover of the other sites: H; a guest atom: with one As atom in the nearest like top site that isn't bonded to the site)", "what_changes": "the site", "here": "at neighbouring atoms of two dimers in one row (Si–Cl and Si–H)"}, {"series": "recombinative desorption, as the cover of the other sites changes (reaction: Cl* + H* → HCl(g); crystal: Si; face: (001)-2×1; a guest atom: with one As atom in the nearest like top site that isn't bonded to the site; at neighbouring atoms of two dimers in one row (Si–Cl and Si–H))", "what_changes": "the cover of the other sites", "here": "H"}], "method": {"slab": "The slab has 7 atomic layers, and was built at the bulk's r²SCAN+rVV10 lattice constants. Its lowest two layers are held, as is the underside's ending of H. The top's reconstruction and cover were chosen, and weren't tested against others. For this record DFT relaxed all but the 64 held atoms of the slab's 159 (Si₁₁₁AsH₄₆Cl), in a periodic cell of 15.37 by 15.37 Å at 90° (2.36 nm²) that is 25 Å high.", "dft": "Plane-wave PAW DFT in our DFT code, with a cutoff of 510 eV (around which the plane waves fade out), the single k-point (0.25, 0.25), Gaussian smearing of 0.02 eV and a dipole correction. Each gas is one molecule in a box, at the same cutoff. Structures were converged on r²SCAN+rVV10's own forces, to 0.03 eV/Å unless a doubt says otherwise, by our optimiser, in which a learned potential only chooses the next point. Each energy is then a single point with a search for lower electronic states, magnetic ones included. The values in HSE06-D3(BJ), rev-vdW-DF2 and RPBE are such single points on r²SCAN+rVV10's structures, and not those methods' own minima or saddles. RPBE has no dispersion term, so can put a state that dispersion binds, as it does a large adsorbed molecule, far too high.", "search": "Paths were searched with the potential PET-MAD (PET-MAD-S 1.6, learned from r²SCAN without spin), with D3(BJ) added. From 1 choice of reacting atoms it relaxed 95 poses with the bonds half made, tried to climb from 1 of them to saddles, and drove the bonds from 26 other starts, and found 2 paths, repeats included. 2 of the lowest paths were then tried in DFT. The record gives one that runs downhill from the gas if there is one, and otherwise the lowest, preferring those without side reactions. Each saddle has a negative curvature in DFT, and was followed down on both sides. A lower path, or another reaction altogether, may exist.", "zero_point_terms": "They are harmonic, from the vibrations of 11 atoms at and around the reacting bonds, with all the others held. Each is for r²SCAN+rVV10's own states, and needn't suit a method whose value is between others."}, "known_errors": ["This sort of step missed our check against measurements. Against 6 measured barriers to the desorption of H₂ from Si, Ge and diamond, and of HCl and HBr from Ge, with zero-point terms added and the lowest of our mechanisms for each, r²SCAN+rVV10 was off by 0.33 eV on average (15% of their mean size), and too high in 4. On the same structures the error was 0.34 eV (15%) in HSE06-D3(BJ), 0.43 eV (19%) in rev-vdW-DF2, 0.49 eV (21%) in RPBE. Of 8 differences over 0.3 eV between those cases, r²SCAN+rVV10 had the right sign in 8, and was off by 0.63 eV (39%) on average. Most of the references rest on desorption peaks with an assumed prefactor, and are uncertain by about 15%. The largest misses, on diamond, are each for one mechanism. ", "In 94 random steps of this kind, a second search with two to four times the tries found a path more than 0.1 eV lower, or one with no barrier, in 6, where barriers averaged 1.0 eV. Six slower ones hadn't ended, and neither search can find a mechanism that wasn't among its routes.", "On our structures, mostly of non-metals, VASP's single points repeated 133 of r²SCAN+rVV10's barriers to 0.008 eV on average (1% of their mean size), and 159 reaction energies to 0.012 eV (1%). A finer k-mesh moved such values by under 0.01 eV on average (under 1%), and by 0.17 eV at most.", "Energies are electronic ones, extrapolated to no smearing, with no zero-point, thermal or entropy terms and no spin–orbit coupling. They hold for this slab and coverage, and the slab's size wasn't varied for this case."], "reacting_bonds": {"site_and_mechanism": "the two groups join and leave", "bonds_to_form": ["Cl159–H158"], "bonds_to_break": ["Si15–H158"], "bonds_free_to_break_or_stay": ["Si11–Cl159"]}, "outcome": "One saddle was found on the path. The path's largest rise is from the surface before the step to the products apart.", "values": [{"quantity": "barrier", "definition": "The energy of the saddle less that of the surface before the step.", "eV": {"r²SCAN+rVV10": 2.99, "HSE06-D3(BJ)": 2.96, "rev-vdW-DF2": 2.74, "RPBE": 2.7}, "agreement": "The slab's 3 methods with dispersion span 0.25 eV, or 8% of r²SCAN+rVV10's value.", "zero_point_term_to_add_eV": {"r²SCAN+rVV10": -0.08}}, {"quantity": "reverse barrier", "definition": "The energy of the saddle less that of the path's end.", "eV": {"r²SCAN+rVV10": 0.05, "HSE06-D3(BJ)": 0.07, "rev-vdW-DF2": -0.09, "RPBE": -0.01}, "agreement": "The slab's 3 methods with dispersion disagree on the sign, and span 0.16 eV.", "zero_point_term_to_add_eV": {"r²SCAN+rVV10": -0.02}}, {"quantity": "largest rise", "definition": "Each method's own largest rise from one state to a later one, between the reactants and the products, among the states that it calculated. In r²SCAN+rVV10 it's from the surface before the step to the products apart.", "eV": {"r²SCAN+rVV10": 3.15, "HSE06-D3(BJ)": 3.14, "rev-vdW-DF2": 3.09, "RPBE": 2.74}, "agreement": "The slab's 3 methods with dispersion span 0.06 eV, or 2% of r²SCAN+rVV10's value.", "zero_point_term_to_add_eV": {"r²SCAN+rVV10": -0.08}}, {"quantity": "reaction energy", "definition": "The energy of the products apart less that of the surface before the step. It's negative where the step releases energy. The surface after is the lowest of 2 relaxed forms.", "eV": {"r²SCAN+rVV10": 3.15, "HSE06-D3(BJ)": 3.14, "rev-vdW-DF2": 3.09, "RPBE": 2.74}, "agreement": "The slab's 3 methods with dispersion agree on the sign, and span 0.06 eV, or 2% of r²SCAN+rVV10's value. RPBE, without dispersion, has the same sign as r²SCAN+rVV10.", "zero_point_term_to_add_eV": {"r²SCAN+rVV10": -0.08}}, {"quantity": "reaction energy before anything leaves", "definition": "The energy of the path's end less that of the surface before the step.", "eV": {"r²SCAN+rVV10": 2.93, "HSE06-D3(BJ)": 2.89, "rev-vdW-DF2": 2.84, "RPBE": 2.71}, "agreement": "The slab's 3 methods with dispersion agree on the sign, and span 0.09 eV, or 3% of r²SCAN+rVV10's value. RPBE, without dispersion, has the same sign as r²SCAN+rVV10.", "zero_point_term_to_add_eV": {"r²SCAN+rVV10": -0.06}}, {"quantity": "desorption energy of what leaves", "definition": "The energy of the products apart less that of the path's end. It includes the surface's relaxation afterwards, and no barrier to it was searched for.", "eV": {"r²SCAN+rVV10": 0.21, "HSE06-D3(BJ)": 0.25, "rev-vdW-DF2": 0.25, "RPBE": 0.03}, "agreement": "The slab's 3 methods with dispersion agree on the sign, and span 0.04 eV, or 19% of r²SCAN+rVV10's value.", "zero_point_term_to_add_eV": {"r²SCAN+rVV10": -0.01}}], "rate_constants": {"about": "log₁₀ of rates in s⁻¹ over one saddle at one site, by harmonic transition-state theory. Each takes its method's energies, and r²SCAN+rVV10's quantum vibrations of the atoms that the zero-point terms cover, with those under 50 cm⁻¹ raised to that. The spread is that of the methods with dispersion. It isn't the whole error, since tunnelling, other paths, anharmonic motion and the other atoms' entropy are left out. None is given where a barrier is too low for the theory, or from a molecule that the method binds by under 3kT. They haven't been checked against measurements, and aren't rates of growth or etching.", "tables": [{"of": "From the surface before the step over the saddle. The products lie above this saddle, so the whole step can be far slower.", "rates": [{"celsius": 400, "log10_per_second": {"r²SCAN+rVV10": -8.1, "HSE06-D3(BJ)": -7.9, "rev-vdW-DF2": -6.3, "RPBE": -6.0}, "spread_in_decades": 1.8}, {"celsius": 600, "log10_per_second": {"r²SCAN+rVV10": -3.0, "HSE06-D3(BJ)": -2.9, "rev-vdW-DF2": -1.6, "RPBE": -1.4}, "spread_in_decades": 1.4}, {"celsius": 800, "log10_per_second": {"r²SCAN+rVV10": 0.1, "HSE06-D3(BJ)": 0.3, "rev-vdW-DF2": 1.3, "RPBE": 1.5}, "spread_in_decades": 1.2}, {"celsius": 1000, "log10_per_second": {"r²SCAN+rVV10": 2.3, "HSE06-D3(BJ)": 2.4, "rev-vdW-DF2": 3.3, "RPBE": 3.5}, "spread_in_decades": 1.0}]}, {"of": "Backwards from the path's end over the saddle. The molecule can desorb instead, so this doesn't rank gases by how readily they react.", "rates": [{"celsius": 400, "log10_per_second": {"r²SCAN+rVV10": 12.0, "HSE06-D3(BJ)": 11.9, "rev-vdW-DF2": null, "RPBE": null}}, {"celsius": 600, "log10_per_second": {"r²SCAN+rVV10": null, "HSE06-D3(BJ)": 12.0, "rev-vdW-DF2": null, "RPBE": null}}]}]}, "states": {"about": "All of these are r²SCAN+rVV10's, unless a key names another method. An atom's number is its place in the cell, and a bonded neighbour is any atom within about 1.3 times the sum of the covalent radii, which at a saddle can be a mere contact. Energies count from the surface before the step, with any arriving gas far away. An imaginary wavenumber is from DFT's curvature along a direction that the optimiser's model gave, so its size is a lower limit. Stiff vibrations are the harmonic ones above 1300 cm⁻¹, of the atoms around the reacting bonds alone. Bader's charges are left out where their basins were doubtful, and on a slab with covalent bonds between like atoms, where their signs can mislead. Löwdin's are on another scale, and are too positive by the electrons that their orbitals miss, as their mean shows. Atoms' moments are Hirshfeld's. A slab's gap and edges are those of the whole thin slab at its k-points, surface states and underside included, so they aren't the material's own. Those points omit Γ, so they can overstate even the slab's gap, and serve only to compare states. Where a molecule has no bound empty level, its LUMO is a state of its box. The dipole is the whole cell's, and is positive where its positive end is on top.", "in_order": [{"state": "the surface before the step", "is": "a minimum", "energy_eV": 0.0, "lengths_Å": {"Cl159–H158": 3.9, "Si15–H158": 1.49, "Si11–Cl159": 2.08}, "stiff_vibrations_per_cm": [2160, 2164, 2167], "bonded_neighbours_Å": {"Si11": "Cl159 2.08, Si27 2.36, Si23 2.36, Si12 2.41", "Si15": "H158 1.49, Si27 2.36, Si31 2.36, Si16 2.41", "H158": "Si15 1.49", "Cl159": "Si11 2.08"}, "loewdin_charges_e": {"Si11": 0.37, "Si15": 0.15, "H158": -0.04, "Cl159": -0.24, "mean of all atoms": 0.04}, "gap_eV": {"r²SCAN+rVV10": 1.95, "HSE06-D3(BJ)": 2.4}, "band_edges_from_the_vacuum_eV": {"r²SCAN+rVV10": {"highest_filled": -5.5, "lowest_empty": -3.56}, "HSE06-D3(BJ)": {"highest_filled": -5.76, "lowest_empty": -3.36}}, "dipole_e_Å": 0.02}, {"state": "the path's start", "is": "a minimum", "energy_eV": 0.0, "lengths_Å": {"Cl159–H158": 3.9, "Si15–H158": 1.49, "Si11–Cl159": 2.08}}, {"state": "the saddle", "is": "a saddle", "energy_eV": 2.99, "lengths_Å": {"Cl159–H158": 1.35, "Si15–H158": 2.2, "Si11–Cl159": 3.33}, "angles_deg": {"Si15–H158–Cl159": 163, "Si11–Cl159–H158": 78}, "imaginary_wavenumber_per_cm": 137, "stiff_vibrations_per_cm": [1819, 2156, 2170], "bonded_neighbours_Å": {"Si11": "Si27 2.31, Si23 2.34, Si12 2.39", "Si15": "Si27 2.36, Si31 2.36, Si16 2.41", "H158": "Cl159 1.35", "Cl159": "H158 1.35"}, "loewdin_charges_e": {"Si11": 0.14, "Si15": -0.09, "H158": 0.2, "Cl159": -0.22, "mean of all atoms": 0.04}, "moments_muB": {"cell": 0.0, "Si11": -0.32, "Si15": 0.25}, "gap_eV": {"r²SCAN+rVV10": 0.51, "HSE06-D3(BJ)": 0.72}, "dipole_e_Å": -0.1}, {"state": "the path's end", "is": "a minimum", "energy_eV": 2.93, "lengths_Å": {"Cl159–H158": 1.32, "Si15–H158": 2.31, "Si11–Cl159": 3.73}, "stiff_vibrations_per_cm": [2163, 2165, 2359], "bonded_neighbours_Å": {"Si11": "Si27 2.34, Si23 2.35, Si12 2.40", "Si15": "Si31 2.34, Si27 2.35, Si16 2.40", "H158": "Cl159 1.32", "Cl159": "H158 1.32"}, "loewdin_charges_e": {"Si11": 0.05, "Si15": 0.0, "H158": 0.21, "Cl159": -0.21, "mean of all atoms": 0.04}, "moments_muB": {"cell": 0.0, "Si11": -0.54, "Si15": 0.45}, "gap_eV": {"r²SCAN+rVV10": 0.93, "HSE06-D3(BJ)": 1.23}, "dipole_e_Å": -0.1}, {"state": "the surface after the step", "is": "a minimum", "stiff_vibrations_per_cm": [2158, 2160], "bonded_neighbours_Å": {"Si11": "Si27 2.35, Si23 2.35, Si12 2.40", "Si15": "Si31 2.35, Si27 2.35, Si16 2.40"}, "loewdin_charges_e": {"Si11": 0.02, "Si15": 0.03, "mean of all atoms": 0.04}, "moments_muB": {"cell": 0.0, "Si15": 0.57, "Si11": -0.57}, "gap_eV": {"r²SCAN+rVV10": 1.22, "HSE06-D3(BJ)": 1.54}, "band_edges_from_the_vacuum_eV": {"r²SCAN+rVV10": {"highest_filled": -5.16, "lowest_empty": -3.94}, "HSE06-D3(BJ)": {"highest_filled": -5.33, "lowest_empty": -3.79}}, "dipole_e_Å": 0.13}, {"state": "the leaving gas", "is": "a molecule of HCl", "lengths_Å": {"Cl159–H158": 1.28}, "stiff_vibrations_per_cm": [2970], "bonded_neighbours_Å": {"H158": "Cl159 1.28", "Cl159": "H158 1.28"}, "loewdin_charges_e": {"H158": 0.28, "Cl159": -0.19, "mean of all atoms": 0.05}, "homo_lumo_gap_eV": {"r²SCAN+rVV10": 7.77, "HSE06-D3(BJ)": 8.29}}]}, "structures": {"about": "Positions in Å of the reacting groups and the atoms that hold them, with the vacuum along +z. The slab is periodic in its plane, so two bonded atoms may be printed a cell apart. The minima and saddles are r²SCAN+rVV10's.", "the path's start": "Si11 8.40 7.66 14.95; Si12 10.81 7.68 14.99; Si15 8.40 11.53 14.99; Si16 10.81 11.53 14.99; Si23 7.82 5.71 13.74; Si27 7.79 9.61 13.76; Si31 7.79 13.46 13.77; H158 7.86 11.52 16.38; Cl159 7.61 7.66 16.88", "the saddle": "Si11 8.45 7.70 14.76; Si12 10.83 7.69 14.97; Si15 8.38 11.53 15.05; Si16 10.79 11.54 14.99; Si23 7.81 5.69 13.73; Si27 7.76 9.67 13.76; Si31 7.80 13.44 13.78; H158 7.96 10.27 16.80; Cl159 7.91 9.23 17.66", "the path's end": "Si11 8.41 7.65 14.91; Si12 10.81 7.68 14.99; Si15 8.42 11.54 14.90; Si16 10.82 11.54 14.98; Si23 7.82 5.70 13.74; Si27 7.76 9.59 13.78; Si31 7.78 13.48 13.75; H158 8.00 10.56 16.95; Cl159 7.95 9.73 17.98"}, "run_times": ["relaxations with the learned potential PET-MAD and D3(BJ) (159 atoms): 42 s on 8 vCPUs (AMD EPYC).", "search for the step's paths with the learned potential PET-MAD and D3(BJ) (159 atoms): 6,653 s on 16 vCPUs (AMD EPYC).", "r²SCAN+rVV10 relaxation in our DFT code, with the learned potential PET-MAD choosing the steps, 4 runs (157 to 159 atoms): 118 to 286 s each on 16 vCPUs (AMD EPYC, Intel Xeon).", "r²SCAN+rVV10 single point in our DFT code, with a search for lower electronic states, 8 runs (157 to 159 atoms): 174 to 1,122 s each on 16 vCPUs (AMD EPYC, Intel Xeon).", "r²SCAN+rVV10 search for saddles and their ends in our DFT code, with the learned potential PET-MAD choosing the steps (159 atoms): 12,675 s on 16 vCPUs (AMD EPYC).", "r²SCAN+rVV10 relaxation of a molecule in our DFT code, with the learned potential PET-MAD choosing the steps (2 atoms): 12 s on 8 vCPUs (AMD EPYC).", "r²SCAN+rVV10 single point of a molecule in our DFT code, with a search for lower electronic states (2 atoms): 13 s on 8 vCPUs (AMD EPYC).", "rev-vdW-DF2 single point of a molecule in our DFT code, with a search for lower electronic states (2 atoms): 35 s on 8 vCPUs (Intel Xeon).", "RPBE single point of a molecule in our DFT code, with a search for lower electronic states (2 atoms): 6 s on 8 vCPUs (AMD EPYC).", "HSE06-D3(BJ) single point of a molecule in our DFT code, with a search for lower electronic states (2 atoms): 30 s on 8 vCPUs (Intel Xeon).", "rev-vdW-DF2 single point in our DFT code, with a search for lower electronic states (159 atoms): 76 s on 16 vCPUs (AMD EPYC).", "RPBE single point in our DFT code, with a search for lower electronic states (159 atoms): 45 s on 16 vCPUs (AMD EPYC).", "HSE06-D3(BJ) single point in our DFT code, with a search for lower electronic states (159 atoms): 19 s on one H200.", "rev-vdW-DF2 single points on 3 structures in our DFT code, with a search for lower electronic states (159 atoms): 443 s on 16 vCPUs (AMD EPYC).", "RPBE single points on 3 structures in our DFT code, with a search for lower electronic states (159 atoms): 868 s on 16 vCPUs (Intel Xeon).", "HSE06-D3(BJ) single points on 3 structures in our DFT code, with a search for lower electronic states (159 atoms): 62 s on one H200.", "r²SCAN+rVV10 force constants by finite differences in our DFT code, 4 runs (157 to 159 atoms): 977 to 3,151 s each on 16 vCPUs (AMD EPYC).", "r²SCAN+rVV10 force constants by finite differences in our DFT code (2 atoms): 20 s on 8 vCPUs (AMD EPYC)."]}